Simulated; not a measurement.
{"formula": "Mg5In2Ga", "space_group": "I4/mmm", "property": "relaxed structure and formation energy", "method": {"name": "r²SCAN", "program": "dft", "known_error": "On alloys and other crystals with few anions or none in our tests, it missed measured formation enthalpies by 0.05 eV per atom and volumes by 1.5% on average. Its competing phases and elements may have used any of our builds. Put on one zero, their energies agreed within 0.13 meV per atom in nine of ten, but about one magnetic run in fifty ended in another state."}, "notes": ["A learned potential took the relaxation's first steps, and DFT finished it. No distortion of lower symmetry was looked for, except any that an order of spins or orbitals brings, so the crystal may be unstable against one.", "The hull is built from a list of measured and predicted phases of these elements, in the same method. Most of those were relaxed by a learned potential and then loosely by DFT, which in a few left the potential's cell as it was.", "The states at the Fermi level are averaged over about 0.1 eV.", "A label such as Mg1 counts that element's sites, in the structure's order.", "The formation energy is relative to hcp Mg, tetragonal In and α-Ga.", "Our list of phases has no other structure of this formula, so none was compared."], "values": {"formation_energy_eV_per_atom": -0.099, "energy_above_hull_meV_per_atom": 47, "cohesive_energy_eV_per_atom": 2.12, "band_gap_eV": 0.0, "states_at_fermi_level_per_eV_per_atom": 0.33, "unenhanced_sommerfeld_coefficient_mJ_per_K2_per_mol_of_atoms": 0.78, "density_g_per_cm3": 4.07, "volume_Å3_per_atom": 21.46, "magnetic_order": "none", "dimensions_of_bonding": 3, "is_polar": false, "nearest_neighbours_Å": {"Mg–Ga": 3.04, "Mg–Mg": 3.04, "Mg–In": 3.14}, "neighbours": {"Mg1": "8 Mg at 3.04 Å and 4 Ga at 3.16 Å [cuboctahedron]", "Mg2": "6 Mg (2 at 3.04 and 4 at 3.16 Å), 2 Ga at 3.04 Å and 4 In (2 at 3.14 and 2 at 3.19 Å) [cuboctahedron]", "In": "8 Mg (4 at 3.14 and 4 at 3.19 Å) and 4 In at 3.16 Å [cuboctahedron]", "Ga": "12 Mg (8 at 3.04 and 4 at 3.16 Å) [cuboctahedron]"}, "lowest_mixture_of_other_formulas": [{"formula": "Mg6In2Ga", "space_group": "P-62m", "share_of_atoms": 0.75, "formation_energy_eV_per_atom": -0.145, "structure_is_from": "Alexandria"}, {"formula": "MgIn", "space_group": "P4/mmm", "share_of_atoms": 0.167, "formation_energy_eV_per_atom": -0.136, "structure_is_from": "the Materials Project"}, {"formula": "MgGa", "space_group": "Cmcm", "share_of_atoms": 0.083, "formation_energy_eV_per_atom": -0.173, "structure_is_by_analogy": true}], "energy_above_that_mixture_meV_per_atom": 47}, "structure": {"cell": {"a": 4.47, "c": 17.186}, "sites": [["Mg", "2a", 0, 0, 0], ["Mg", "8g", 0, 0.5, 0.1197], ["In", "4e", 0, 0, 0.2479], ["Ga", "2b", 0, 0, 0.5]], "relaxed_in": "r²SCAN", "before_relaxation": {"source": "a calculated one from the Alexandria database", "space_group": "I4/mmm", "cell": {"a": 4.499, "c": 17.466}, "sites": [["Mg", "2a", 0, 0, 0], ["Mg", "8g", 0, 0.5, 0.1198], ["In", "4e", 0, 0, 0.2477], ["Ga", "2b", 0, 0, 0.5]]}}, "notes_on_the_results": {"notes": ["No moments survive from a start with parallel spins."]}, "run_times": {"relaxation_and_ground_state": ["The learned potential PET-MAD, first guess at the structure, which DFT may not use (8 atoms): 13 s on 4 vCPUs (AMD EPYC).", "r²SCAN single point, 4 runs (8 atoms): from 6 s (243 k-points, light settings) to 10 s (512 k-points) on 4 vCPUs (AMD EPYC), summing to 35 s.", "r²SCAN relaxation (8 atoms, 243 k-points, 5 steps): 10 s on 4 vCPUs (AMD EPYC).", "r²SCAN relaxation (8 atoms, 512 k-points, 4 steps): 8 s on 16 vCPUs (AMD EPYC).", "r²SCAN single point with band energies (8 atoms, 243 k-points, bands at 157 k-points): 5 s on 16 vCPUs (AMD EPYC).", "Together these used 7.3 vCPU-minutes."]}}